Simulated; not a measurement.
{"fragment": "Mo(NH3)(PF3)", "formula": "MoPH3NF3", "face": "β-Mo₂N(001)", "about": "Part of a network of reactions for the thermal atomic layer deposition of Mo2N on itself. The slab was cut from the crystal at rev-vdW-DF2's lattice (a = 4.244, c = 7.987 Å), and is 10.3 Å thick, with its lowest 67% of atoms held and Mo and N outermost. In rev-vdW-DF2 it had the lowest surface energy of 12 endings with the film's own formula, of 8 low-index faces that aren't polar, each in its smallest cell. In rev-vdW-DF2's tests of this slab with Cl, CO and an adatom, a finer k-mesh than the energies' moved an energy of adsorption by up to 0.03 eV (1.3%), a wider cell (where the site was the same) by 0.01 eV (0.4%), and more held layers by 0.01 eV (0.6%), where the percentages are of those energies' mean size. In rev-vdW-DF2 3.5% of the bulk crystal's phonon modes are imaginary, down to 125i cm⁻¹, so it may distort, though this slab didn't. By that functional's static energies this ending would take up more N wherever the film is stable, so a lone fragment here binds to a face that would probably be partly covered. Vibrations are taken on a rigid slab, so by the reduced mass the stretch of a bond to one of its N, other than H's, can be a quarter or more too low. The film is taken to be this form of the crystal, though it may grow in another, or be amorphous.", "method": "Plane-wave PAW DFT. rev-vdW-DF2 made the structures and vibrations, from starts that learned potentials proposed, and r²SCAN+rVV10, optB88-vdW and RPBE are single points on those structures. optB88-vdW is close kin to rev-vdW-DF2, so their agreement shows little, and RPBE has no dispersion, so it binds large fragments too weakly. A star marks what is adsorbed. Each fragment is alone in its cell on a clean face, where a film that grows is crowded and rough. Energies are electronic, with no zero-point energy unless they say so. The slab is Mo72N36, with its lowest 72 atoms held, in a cell of 1.08 nm² by 27.5 Å, with a dipole correction. Its k-mesh is 2×2 shifted for structures and 3×3 shifted for energies, which are extrapolated from a Gaussian smearing of 0.2 eV. Each energy had a search for lower electronic states. rev-vdW-DF2's also tested for a magnet, and the other methods have spin only where it found one. Free molecules and solids were relaxed in rev-vdW-DF2 too, in cells and meshes of their own, and each method has one cutoff for them and the slab. Atoms count as bonded within 1.22 times the sum of their covalent radii plus 0.1 Å, and hollows of different stacking aren't told apart. Wavenumbers are with the slab held still, so by the reduced mass the stretch of a bond to one of its atoms is too low, by up to about half where that atom is much the lighter.", "search": "The learned potential PET-MAD relaxed 112 starts, which were made by docking it at random sites. It then tried 96 changes to the lowest. Another learned potential relaxed 144 more starts. DFT relaxed 5 of the proposed structures.", "known_errors": ["Against 9 binding energies of H, O and small molecules on Ru, Rh and Ir, derived from measurements, the mean absolute error was 0.33 eV (29% of the mean size) in rev-vdW-DF2, 0.49 (43%) in r²SCAN+rVV10, 0.33 (29%) in optB88-vdW and 0.29 (25%) in RPBE. In rev-vdW-DF2, all of them were too strong. RPBE's error is mostly that of NH₃ and two alkanes, which it binds too weakly or not at all. In rev-vdW-DF2, 7 differences between them of over 0.2 eV (0.61 on average) were 25% off, and 100% had the right sign. So rev-vdW-DF2 missed our pass mark (0.2 eV and 25%, with differences under 50% off and 85% right in sign). Trends between faces are barely tested. No measured case had a halogen, a precursor or a large ligand, or was on Mo or a compound.", "In all 26 whole reactions that were checked against tabulated enthalpies (of metal halides, carbonyls and RuO₄), all four methods put the way from the gaseous precursor to the film too far uphill, by a mean 1.6 to 1.9 eV a molecule (47% to 57% of the mean size). Their spread doesn't show this error, and how it's shared among the steps is unknown.", "A random 75 early fragments were searched again, about three times as hard and from another seed. In rev-vdW-DF2 that found a state over 0.1 eV lower (3% of a mean formation energy) in 6 of them, by at most 0.8 eV. The larger ones among them had had about 50 to 65 starts on PET-MAD, where later ones have 112."], "first_starts_that_became_something_else_on_PET-MAD": {"Mo(NH3)(PF2)* + F*": 15, "Mo(NH3)(PF)* + 2 F*": 10, "Mo(NH3)(PF)F* + F*": 3, "Mo(NH3)PF* + 2 F*": 2, "others": 7}, "formation_energy_eV": {"reaction": "Mo(solid) + 3 HF(g) + PH3(g) + NH3(g) → Mo(NH3)(PF3)* + 3 H2(g)", "rev-vdW-DF2": -2.07, "r²SCAN+rVV10": -2.42, "optB88-vdW": -2.3, "RPBE": -0.59, "range": "1.83 eV, 99% of their mean size (0.35 eV without RPBE)", "signs": "agree"}, "in_rev-vdW-DF2": {"bonded": "Mo to 5 Mo and 1 N; P to 1 Mo", "bonds_to_the_slab_Å": {"Mo1–Mo(s)": [2.42, 2.52, 2.94, 3.04, 3.42], "Mo1–N(s)": [2.52], "P3–Mo(s)": [3.13]}, "own_bonds_Å": {"Mo1–P3": 2.3, "F2–P3": 1.61, "P3–F4": 1.63, "P3–F5": 1.61, "Mo1–N6": 2.23, "N6–H7": 1.03, "N6–H8": 1.03, "N6–H9": 1.02}, "bader_charge_e": 0.05, "bader_charges_e": {"Mo1": 0.45, "F2": -0.82, "P3": 1.94, "F4": -0.8, "F5": -0.82, "N6": -1.06, "H7": 0.38, "H8": 0.39, "H9": 0.39}, "work_function_eV": {"clean": 4.15, "with_it": 3.83}, "d_band_centre_of_the_bonded_atoms_when_clean_eV": -0.33, "largest_move_of_a_slab_atom_Å": 0.29, "wavenumbers_cm-1": "28 47 57 65 82 84 127 128 134 203 216 265 337 342 389 476 557 617 703 724 740 1185 1580 1586 3316 3413 3441", "poses_and_their_eV_above_it_on_the_structures_mesh": [["Mo to 5 Mo and 1 N; P to 1 Mo", 0.0], ["Mo to 4 Mo; P to 1 Mo", 0.13]], "structure_Å": "Mo1 0.00 0.00 1.28; F2 -1.06 -2.98 2.72; P3 0.10 -1.87 2.62; F4 0.10 -1.56 4.22; F5 1.32 -2.92 2.71; N6 0.14 1.32 3.08; H7 -0.14 2.27 2.82; H8 1.12 1.36 3.41; H9 -0.43 1.02 3.88; Mo(s) -0.10 -0.72 -2.05; Mo(s) -1.52 -2.15 -0.25; Mo(s) 1.62 0.78 -0.34; N(s) -0.07 2.18 0.01; Mo(s) -1.85 0.80 -0.23; Mo(s) 1.34 -2.14 -0.24"}, "doubts": ["Some of these results are doubtful; see the notes after them."], "notes_on_the_results": {"doubts": ["In DFT 3 of its 5 starts didn't stay whole, and the lowest of those became Mo(NH3)(PF)* + 2 F*, so this minimum may be a high and short-lived one, whose energy is no guide to how strongly the face binds it."]}, "run_times": ["a search for a fragment's poses with the learned potential PET-MAD (117 atoms): 1,283 s on 16 vCPUs (Intel Xeon).", "relaxations with a learned potential, and not DFT (117 atoms): 36 s on one shared H100.", "rev-vdW-DF2 relaxation of a slab, 6 runs (108 to 117 atoms): 56 to 1,083 s each on 16 vCPUs (AMD EPYC, Intel Xeon).", "rev-vdW-DF2 single point on a slab, with a search for lower electronic states, 3 runs (108 to 117 atoms): 31 to 1,487 s each on 16 vCPUs (AMD EPYC, Intel Xeon).", "r²SCAN+rVV10 single point on a slab, with a search for lower electronic states, 2 runs (108 to 117 atoms): 227 to 249 s each on 16 vCPUs (AMD EPYC).", "optB88-vdW single point on a slab, with a search for lower electronic states, 2 runs (108 to 117 atoms): 95 to 174 s each on 16 vCPUs (Intel Xeon).", "RPBE single point on a slab, with a search for lower electronic states, 2 runs (108 to 117 atoms): 63 to 122 s each on 16 vCPUs (Intel Xeon).", "rev-vdW-DF2 force constants of an adsorbate by finite differences in the DFT code, 2 runs (117 atoms): 809 to 1,852 s each on 16 vCPUs (Intel Xeon)."]}